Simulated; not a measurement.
{"formula": "C4H3O2N2I", "space_group": "P2_1", "property": "band gap under pressure", "method": {"name": "r²SCAN+rVV10, from cells of slightly less and more volume with the shape and atoms relaxed, at 0 K", "program": "dft", "known_error": "In our tests of r²SCAN on nine mostly stiff crystals without moments, the gap's dE/d ln V was on average 1.0 eV from the measured one and its dE/dP 7 meV per GPa, though a soft crystal's error per GPa can be many times that."}, "notes": ["The slopes leave out spin–orbit coupling, which can change them.", "The remaining notes are on the crystal's structure and ground state.", "In a crystal of molecules, the gap in r²SCAN+rVV10 was typically 35 to 45% narrower than by G₀W₀ in our tests."], "caution": "Some of these results are doubtful; see the notes after them.", "values": {"gap_slope_with_pressure_meV_per_GPa": null, "gap_slope_with_log_volume_eV": null, "least_direct_gap_slope_with_log_volume_eV": null, "hydrostatic_bulk_modulus_GPa": null}, "structure": {"cell": {"a": 4.794, "b": 4.445, "c": 13.972, "beta": 93.55}, "sites": [["C", "2a", 0.0347, 0, 0.2435], ["C", "2a", 0.2062, 0.9364, 0.0874], ["C", "2a", 0.2269, 0.2148, 0.2681], ["C", "2a", 0.4143, 0.3162, 0.1981], ["H", "2a", 0.1178, 0.4178, 0.7088], ["H", "2a", 0.1239, 0.2038, 0.8575], ["H", "2a", 0.5242, 0.2279, 0.0609], ["O", "2a", 0.2087, 0.8007, 0.0108], ["O", "2a", 0.4117, 0.0195, 0.7905], ["N", "2a", 0.0219, 0.8693, 0.1554], ["N", "2a", 0.3872, 0.1647, 0.1117], ["I", "2a", 0.2652, 0.4027, 0.4041]], "relaxed_in": "r²SCAN+rVV10", "starting_structure": "a measured one from the Crystallography Open Database"}, "ground_state": {"method": "r²SCAN+rVV10", "program": "dft", "energy_above_hull_meV_per_atom": 164, "band_gap_eV": 3.27, "band_gap_with_spin_orbit_eV": 3.19, "magnetic_order": "none"}, "notes_on_the_results": {"notes": ["Under pressure the structure rearranges, with atoms moving by up to 0.12 Å, so the numbers that follow may be far off, and don't count as results. With 2% less and more volume (steps of 0.02 in ln V), and the shape and atoms relaxed, the pressure changes by +0.33 and −0.27 GPa, which is a bulk modulus of 15.0 GPa. Each 1% of volume changes a by 0.26%, b by 0.13% and c by 0.61%, and the angles too. The r²SCAN+rVV10 gap changes by −57 meV when squeezed and by +51 meV when stretched, so dE/d ln V is 2.69 eV and dE/dP is −180.0 meV per GPa. The least direct gap changes by −22 meV when squeezed and by +30 meV when stretched, so its dE/d ln V is 1.30 eV and its dE/dP is −86.8 meV per GPa."]}, "run_times": {"this_property": ["r²SCAN+rVV10 relaxation in a fixed cell, 9 runs (24 atoms, 140 k-points): from 14 s (1 step) to 62 s (6 steps) on 16 vCPUs, summing to 6.8 min.", "r²SCAN+rVV10 single point with band energies, 3 runs (24 atoms, 32 k-points, bands at 48 k-points): 11 to 17 s each on 16 vCPUs (Intel Xeon), summing to 42 s.", "Together these used 2.0 vCPU-hours."]}}